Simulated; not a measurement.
{"formula": "TiTaSbO6", "space_group": "P-1", "property": "band gap under pressure", "method": {"name": "r²SCAN, from cells of slightly less and more volume with the shape and atoms relaxed, at 0 K", "program": "dft", "known_error": "In our tests of r²SCAN on nine mostly stiff crystals without moments, the gap's dE/d ln V was on average 1.0 eV from the measured one and its dE/dP 7 meV per GPa, though a soft crystal's error per GPa can be many times that."}, "notes": ["The slopes leave out spin–orbit coupling, which can change them.", "The remaining notes are on the crystal's structure and ground state.", "The gap in r²SCAN is typically 20 to 30% too narrow, by our tests."], "values": {"gap_slope_with_pressure_meV_per_GPa": 12.1, "gap_slope_with_log_volume_eV": -1.39, "least_direct_gap_slope_with_log_volume_eV": -1.77, "hydrostatic_bulk_modulus_GPa": 115}, "structure": {"cell": {"a": 4.837, "b": 5.507, "c": 8.65, "alpha": 91.55, "beta": 106.26, "gamma": 90.38}, "sites": [["Ti", "2i", 0.0643, 0.3274, 0.1528], ["Ta", "2i", 0.4138, 0.1752, 0.8482], ["Sb", "2i", 0.2981, 0.7424, 0.4991], ["O", "2i", 0.0945, 0.9244, 0.7772], ["O", "2i", 0.1741, 0.4311, 0.7743], ["O", "2i", 0.2214, 0.6527, 0.0606], ["O", "2i", 0.3424, 0.1514, 0.063], ["O", "2i", 0.3502, 0.4161, 0.3625], ["O", "2i", 0.4863, 0.0865, 0.6365]], "relaxed_in": "r²SCAN", "starting_structure": "a calculated one from the Materials Project"}, "ground_state": {"method": "r²SCAN", "program": "dft", "energy_above_hull_meV_per_atom": 8, "band_gap_eV": 2.8, "band_gap_with_spin_orbit_eV": 2.79, "magnetic_order": "none"}, "notes_on_the_results": {"notes": ["With 2% less and more volume (steps of 0.02 in ln V), and the shape and atoms relaxed, the pressure changes by +2.36 and −2.22 GPa, which is a bulk modulus of 115 GPa. Each 1% of volume changes a by 0.21%, b by 0.43% and c by 0.37%, and the angles too.", "The r²SCAN gap changes by +27 meV when squeezed and by −29 meV when stretched, so dE/d ln V is −1.39 eV and dE/dP is 12.1 meV per GPa.", "The least direct gap changes by +34 meV when squeezed and by −36 meV when stretched, so its dE/d ln V is −1.77 eV and its dE/dP is 15.4 meV per GPa."]}, "run_times": {"this_property": ["r²SCAN relaxation in a fixed cell, 11 runs (18 atoms, 192 k-points): from 22 s (2 steps) to 60 s (8 steps) on 16 vCPUs (AMD EPYC), summing to 7.0 min.", "r²SCAN single point with band energies, 3 runs (18 atoms, bands at 97 k-points): from 9 s (60 k-points) to 11 s (48 k-points) on 16 vCPUs (AMD EPYC), summing to 30 s.", "Together these used 2.0 vCPU-hours."]}}